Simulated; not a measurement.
{"formula": "Ag3Cu3P2S8", "space_group": "P1", "property": "spin–orbit splittings at the band edges", "method": {"name": "r²SCAN with spin–orbit coupling", "program": "dft", "known_error": "In our tests on 11 semiconductors with no atom heavier than tellurium, r²SCAN's split-off energies were typically 5% under the measured ones (in Carrier and Wei, arXiv:cond-mat/0403409), while its gaps are usually too narrow, and its spin splittings have had only one test against measurement (Sakano et al., arXiv:1205.3005)."}, "notes": ["The bands, and so the gap, were made self-consistent with spin–orbit coupling, with no atom moved.", "Coordinates of k are in the reciprocal axes of the conventional cell.", "The remaining notes are on the crystal's structure and ground state.", "r²SCAN puts Cu's and Ag's filled d levels too high, so such a compound's gap is typically 0.6 to 1.1 eV too narrow, and can close."], "values": {"r²SCAN_gap_without_the_coupling_eV": 1.46, "r²SCAN_gap_with_the_coupling_eV": 1.46, "valence_top_at": "near k = (0, 0.5, 0.01)", "conduction_bottom_at": "Γ", "valence_spin_splitting_meV": 0, "valence_spin_splitting_coefficient_α_eV_Å": "under 0.05", "conduction_spin_splitting_meV": 0, "conduction_spin_splitting_coefficient_α_eV_Å": "under 0.05"}, "measured": ["Measured on Ag1.5Cu1.5PS4 (alloy, Pmn21): band gap 2.37 eV (diffuse reflectance)."], "structure": {"cell": {"a": 6.262, "b": 6.366, "c": 7.704, "alpha": 89.58, "beta": 89.62, "gamma": 89.49}, "sites": [["Ag", "1a", 0, 0, 0], ["Ag", "1a", 0.0078, 0.4742, 0.7402], ["Ag", "1a", 0.4841, 0.2983, 0.4911], ["Cu", "1a", 0.0024, 0.4866, 0.2463], ["Cu", "1a", 0.4876, 0.8574, 0.7514], ["Cu", "1a", 0.494, 0.8417, 0.2469], ["P", "1a", 0.4943, 0.348, 0.002], ["P", "1a", 0.9807, 0.974, 0.4921], ["S", "1a", 0.3131, 0.9353, 0.4969], ["S", "1a", 0.3624, 0.5026, 0.2162], ["S", "1a", 0.4, 0.0325, 1.0014], ["S", "1a", 0.4005, 0.5018, 0.7771], ["S", "1a", 0.8208, 0.3629, 0.0144], ["S", "1a", 0.8521, 0.8472, 0.7161], ["S", "1a", 0.859, 0.8161, 0.2782], ["S", "1a", 0.8899, 0.2847, 0.4754]], "relaxed_in": "r²SCAN", "starting_structure": "a calculated one from the Materials Project"}, "ground_state": {"method": "r²SCAN", "program": "dft", "energy_above_hull_meV_per_atom": 6, "magnetic_order": "none"}, "notes_on_the_results": {"notes": ["Without the coupling, neither edge is a threefold level that lies clear of the other bands, so no split-off energy is given.", "Spins at the valence edge: the band's two branches lie within 1 meV of each other. Near the zone-boundary point k = (0, 0.5, 0) they have no splitting that is linear in k, or one with a coefficient under 0.05 eV Å.", "Spins at the conduction edge: the band's two branches lie within 1 meV of each other. Near Γ they have no splitting that is linear in k, or one with a coefficient under 0.05 eV Å."]}, "run_times": {"this_property": ["r²SCAN+SOC single point with band energies (16 atoms, 36 k-points, with a search for the band edges): 11 min on 16 vCPUs (Intel Xeon)."]}}